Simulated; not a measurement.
{"formula": "CeFe2Si2", "space_group": "I4/mmm", "property": "Bader charges", "method": {"name": "r²SCAN, with Bader's analysis of the density", "program": "our DFT code", "known_error": "In our tests on over 100 crystals, our DFT code's and VASP's mean charges of an element differed by 0.01 e in the median, and by about 0.3 e at most, in perchlorates, where our DFT code's match a calculation with all the electrons."}, "notes": ["A Bader charge is not an oxidation state: in a salt it's usually smaller, and in an alloy it also counts how the atoms share the space.", "Our own script averages the atoms' charges, and gives any maximum of the density on a bond between two like atoms of a non-metal or metalloid to those atoms.", "Electrons between the atoms, as in an electride, count as an atom's unless the density has a maximum there.", "The remaining notes are on the crystal's structure and ground state.", "r²SCAN leaves the 4f electron of trivalent Ce at the Fermi level, which can make an insulator a metal. A partly filled 4f shell has several states in r²SCAN, and a calculation can end in one that is up to 0.1 eV per atom above the lowest.", "r²SCAN can give a metal moments that are too large, or that the real one lacks, and can choose the wrong order."], "structure": {"cell": {"a": 3.941, "c": 10.59}, "sites": [["Ce", "2a", 0, 0, 0], ["Fe", "4d", 0, 0.5, 0.25], ["Si", "4e", 0, 0, 0.3832]], "relaxed_in": "r²SCAN", "starting_structure": "a calculated one from the Materials Project"}, "values": {"mean_charges_e": {"Ce": 1.45, "Fe": 0.1, "Si": -0.82}, "mean_basin_volumes_Å3": {"Ce": 19.2, "Fe": 13.5, "Si": 18.1}}, "ground_state": {"method": "r²SCAN", "program": "our DFT code", "energy_above_hull_meV_per_atom": 0, "magnetic_order": "ferromagnetic"}, "run_times": {"this_property": ["Our DFT code, r²SCAN single point with Bader charges (5 atoms, 1,152 k-points, spin-polarised): 69 s on 4 vCPUs (AMD EPYC)."]}}